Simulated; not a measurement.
{"formula": "SrNiSi", "space_group": "P2_1/c", "property": "Bader charges", "method": {"name": "r²SCAN, with Bader's analysis of the density", "program": "our DFT code", "known_error": "In our tests on over 100 crystals, our DFT code's and VASP's mean charges of an element differed by 0.01 e in the median, and by about 0.3 e at most, in perchlorates, where our DFT code's match a calculation with all the electrons."}, "notes": ["A Bader charge is not an oxidation state: in a salt it's usually smaller, and in an alloy it also counts how the atoms share the space.", "Our own script averages the atoms' charges, and gives any maximum of the density on a bond between two like atoms of a non-metal or metalloid to those atoms.", "Electrons between the atoms, as in an electride, count as an atom's unless the density has a maximum there."], "values": {"mean_charges_e": {"Sr": 1.35, "Ni": -0.89, "Si": -0.46}, "mean_basin_volumes_Å3": {"Sr": 19.8, "Ni": 19.5, "Si": 24.7}}, "structure": {"cell": {"a": 6.28, "b": 6.361, "c": 7.441, "beta": 120.48}, "sites": [["Sr", "4e", 0.1873, 0.1336, 0.3843], ["Ni", "4e", 0.3933, 0.6007, 0.3297], ["Si", "4e", 0.3231, 0.6543, 0.5941]], "relaxed_in": "r²SCAN", "starting_structure": "a calculated one from the Alexandria database"}, "ground_state": {"method": "r²SCAN", "program": "our DFT code", "energy_above_hull_meV_per_atom": 0, "magnetic_order": "none"}, "run_times": {"this_property": ["Our DFT code, r²SCAN single point with Bader charges (12 atoms, 336 k-points): 22 s on 16 vCPUs (AMD EPYC)."]}}